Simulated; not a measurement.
{"formula": "Ca2GeN", "space_group": "Cmcm", "property": "plasma frequency and Fermi velocity", "method": {"name": "r²SCAN", "program": "The DFT code and BoltzTraP2 26.3.1", "known_error": "In our tests on 28 metals, its plasma frequencies missed the measured ones by 13% in the median and were mostly too high, most of all in the magnets Fe and FeSn, at 1.7 and 2.6 times the measured."}, "notes": ["BoltzTraP2 interpolated the bands from 4367 irreducible k-points. The sums over the Fermi surface are at 300 K, without spin–orbit coupling. The plasma frequency is Drude's, unscreened. All electrons are taken to have one mean free path λ, which isn't calculated. Correlations that make electrons heavier are left out."], "values": {"plasma_frequency_eV": 3.93, "rms_fermi_velocity_1e5_m_per_s": 7.11, "resistivity_times_mean_free_path_1e-16_ohm_m2": 27.1, "lowest_plasma_frequency_eV": 0.56, "highest_plasma_frequency_eV": 6.1, "resistivity_times_mean_free_path_along_best_axis_1e-16_ohm_m2": 12.8, "resistivity_times_mean_free_path_along_worst_axis_1e-16_ohm_m2": 509}, "structure": {"cell": {"a": 3.528, "b": 18.858, "c": 4.722}, "sites": [["Ca", "4c", 0, 0.1098, 0.25], ["Ca", "4c", 0, 0.2838, 0.25], ["Ge", "4c", 0, 0.4604, 0.25], ["N", "4c", 0, 0.6941, 0.25]], "relaxed_in": "r²SCAN", "starting_structure": "a calculated one from the Alexandria database"}, "ground_state": {"method": "r²SCAN", "program": "dft", "energy_above_hull_meV_per_atom": 116, "magnetic_order": "none"}, "notes_on_the_results": {"notes": ["The plasma frequency is 6.10 eV along a, 2.95 along c and 0.56 along b, with a root mean square of 3.93. On their own k-mesh, these sums have 0.23 states per eV and atom at the Fermi level.", "The resistivity times λ is 12.8 × 10⁻¹⁶ Ω m² along a, 32.7 along c and 509 along b, with a harmonic mean of 27.1."]}, "run_times": {"this_property": ["r²SCAN single point with band energies (8 atoms, 336 k-points, bands at 96 k-points): 24 s on 4 vCPUs (Intel Xeon).", "r²SCAN single point with band energies, 9 runs (8 atoms, 336 k-points): from 6 s (bands at 320 k-points) to 41 s (bands at 2,183 k-points) on 16 vCPUs (Intel Xeon), summing to 2.4 min.", "BoltzTraP2, band interpolation and Boltzmann transport, 4 runs (8 atoms, 3 bands): from 4 s (96 irreducible k-points) to 13 s (1,488 irreducible k-points) on 4 vCPUs (Intel Xeon), summing to 26 s.", "BoltzTraP2, band interpolation and Boltzmann transport (8 atoms, 3 bands, 4,367 irreducible k-points): 49 s on 32 vCPUs (AMD EPYC).", "Together these used 68 vCPU-minutes."]}}